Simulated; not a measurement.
{"formula": "Au2HfAl", "space_group": "Fm-3m", "property": "relaxed structure and ground state", "method": {"name": "PBE+D3", "program": "dft", "in_general": "The crystal is relaxed with density functional theory in a plane-wave PAW code, using PBE+D3, with spin. That is PBE, a GGA functional, with the D3(BJ) correction for dispersion forces. DFT starts from a learned potential's guess (PET-MAD or PET-OMat) where that lies near the starting structure, and from the starting structure too where the guess goes far. A few collinear magnetic orders are tried wherever a moment survives, and the relaxation keeps the starting symmetry unless such an order lowers it. All this is at 0 K, for perfectly ordered crystals, without zero-point energy, spin–orbit coupling or a Hubbard U."}, "structure": {"cell": {"a": 6.55}, "sites": [["Au", "8c", 0.25, 0.25, 0.25], ["Hf", "4a", 0, 0, 0], ["Al", "4b", 0.5, 0.5, 0.5]], "relaxed_in": "PBE+D3", "starting_structure": "a calculated one from the Materials Project", "before_relaxation": {"space_group": "Fm-3m", "cell": {"a": 6.624}, "sites": [["Au", "8c", 0.25, 0.25, 0.25], ["Hf", "4a", 0, 0, 0], ["Al", "4b", 0.5, 0.5, 0.5]]}}, "values": {"volume_Å3_per_atom": 17.56, "density_g_per_cm3": 14.17, "formation_energy_eV_per_atom": -0.508, "band_gap_eV": 0.0, "magnetic_order": "none"}, "notes_on_the_results": {"notes": ["Relaxed Au₂HfAl: space group Fm-3m, 4 atoms in the primitive cell, 17.56 Å³ per atom, 14.17 g/cm³", "Neighbours: Au has 4 Hf at 2.84 Å, 4 Al at 2.84 Å and 6 Au at 3.28 Å. Hf has 8 Au at 2.84 Å and 6 Al at 3.28 Å. Al has 8 Au at 2.84 Å and 6 Hf at 3.28 Å.", "Formation energy: −0.508 eV per atom, from fcc Au (space group Fm-3m), hcp Hf (space group P6_3/mmc) and fcc Al (space group Fm-3m).", "Magnetism: no moments. No lower state came from starting with parallel spins.", "Band gap (PBE+D3): none, so it is a metal. The density of states at the Fermi level, averaged over about 0.1 eV, is 0.28 per eV per atom."]}, "run_times": {"this_calculation": ["PBE+D3 single point, 4 runs (4 atoms): from 2 s (432 k-points, light settings) to 3 s (432 k-points, spin-polarised, light settings) on 4 vCPUs (AMD EPYC), summing to 11 s.", "PBE+D3 relaxation, 2 runs (4 atoms): 3 s (8×8×8 k-mesh, 5 steps) and 6 s (14×14×14 k-mesh, 4 steps) on 4 vCPUs (AMD EPYC).", "PBE+D3 single point with band energies (4 atoms, 9×9×9 k-mesh, bands at 108 k-points): 7 s on 4 vCPUs (AMD EPYC).", "s-dftd3, D3 dispersion energies at several volumes (4 atoms): 1 s on 4 vCPUs (AMD EPYC).", "Together these used 1.9 vCPU-minutes."]}}